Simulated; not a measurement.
{"material": "amorphous SiO₂/largely crystalline HfO₂ with an oxide layer of 50% Dy and 50% Pa", "family": "dipole layers between amorphous silica and largely crystalline hafnia", "design": {"dopant": "Dy", "codopant": "Pa", "share": 50}, "added_cations_1e14_per_cm2": {"Dy": 3.63, "Pa": 3.63}, "method": "Learned potentials made this structure. NEP89 quenched the two films, and PET-MAD relaxed them, and then, with every mass set to 25 u, melted the middle of the stack at 5000 K, held it at 3200 K for 4.5 ps, cooled it to 1400 K in 9 ps and then to 100 K, and relaxed it. r²SCAN in our DFT code at 500 eV (PAW, Γ point, dipole correction) then relaxed it for up to 12 steps, towards 0.12 eV/Å. Atoms tagged 0 stayed where the potentials put them, and those tagged 2 moved as one body. The undoped stacks' and crystalline oxides' values were calculated beforehand in our DFT code, with the same PAW files. A threshold shift is the vacuum step of a blank, which is the same stack with a layer of HfO₂, less this stack's. The learned potential is poor for open 4f shells, so it melted Y in place of Dy, and only the DFT relaxation tells the two apart. There Dy is trivalent, with its 4f electrons held in the core, so their levels are left out of the gap.", "check_against_measurements": "This method missed its check: for six elements, differences between mean shifts were 0.32 V off, where 0.25 was allowed and predicting no change gives 0.44. That supports a large change's direction, and not its size. The other quantities are unchecked. Measured with Dy alone, in other stacks: about −0.25 V from a 1 nm cap, of which an unknown share reached the interface (Van Elshocht et al., Journal of Vacuum Science and Technology B 27, 209, 2009). No measured shift was compared for Pa.", "limits": "There is no silicon channel, gate metal or fixed charge, and the layer was put at the interface by hand. The potentials have no explicit long-range electrostatics. PET-MAD's energies favour large dipoles more than r²SCAN's do, so it probably exaggerates differences between layers. The slab's free faces can set its gap. The melt's height is fixed by an assumed volume for each oxide, which the added thickness mostly repeats.", "note": "This is one small glass. Its step scatters from glass to glass by 0.6 to 1.2 V, depending on the layer, so only the mean of many is a prediction. A state's shares are as our DFT code divides it among the atoms, and another division would give other shares.", "caution": "Some of these results are doubtful; see the notes after them.", "zero_of_the_shifts": "The blank only adds HfO₂ to HfO₂, which should shift nothing, yet its vacuum step lies 0.26 ± 0.05 V from that of the stack with no layer, for an unknown cause. So the zero of these shifts is unsure by about that much, and those from the blank were mostly more negative than the measured ones. This layer's mean shift is negative from the blank and positive from the stack with no layer, so the calculation doesn't show which way it moves a threshold.", "threshold_shift_of_all_cells_V": {"mean": -0.192, "standard_error": 0.068, "cells": 128, "mean_from_the_stack_with_no_layer": 0.073}, "r2SCAN": {"vacuum_step_hafnia_less_silica_eV": -0.863, "slab_gap_eV": 3.088, "highest_filled_state_shares": {"O": 0.95, "Si": 0.0, "Hf": 0.05, "Pa": 0.0, "Dy": 0.0}, "lowest_empty_state_shares": {"O": 0.11, "Si": 0.0, "Hf": 0.01, "Pa": 0.87, "Dy": 0.0}, "threshold_shift_V": -0.722, "largest_force_left_eV_per_angstrom": 0.106, "dopants": {"Dy": {"effective_coordination_number": 4.84, "oxygen_bond_angstrom": 2.208, "share_of_its_oxygens_on_Si": 0.45, "share_of_its_oxygens_on_Hf": 0.45}, "Pa": {"effective_coordination_number": 5.8, "oxygen_bond_angstrom": 2.206, "share_of_its_oxygens_on_Si": 0.26, "share_of_its_oxygens_on_Hf": 0.61}}, "Si_O_Si_bridges": 43, "oxygens_on_one_Si": 11, "O_O_bonds": 0}, "structure_from_the_learned_potentials": {"cell_angstrom": [10.5, 10.5, 30.0], "elements": "O O Si O O O O Si O O O Si O O O Si O Si Si O O O O O O O Si O Si Si O O O Si O O Si O Si O Si O O O O Si O O Si O Si O O O O Si O O Si O O Si Si O O Si Si O Si Si O O O Hf O Hf O Hf Hf Hf Hf Hf O O O O O Hf O O O O O O O Hf O Hf O Hf O Hf O O Hf O Hf O Hf O O O Hf O O O O Hf O O O O O Hf O Hf Hf O O O Hf O Hf O O O O Hf O Hf O O O O O O O O O O O O O Pa O O Pa O Dy O O Dy O Pa Dy Pa O Dy", "tags": "011101100111100111110100110110010101000001100110000011000111101100001101111222121222221211121211222122211122121111222122121211211211111122222121111111111111111111111111", "positions_angstrom": [[8.967, 6.445, 8.467], [1.815, 1.086, 14.74], [1.559, 3.555, 12.3], [4.774, 6.995, 9.877], [9.405, 0.626, 8.354], [7.216, 6.548, 12.991], [9.191, 4.906, 10.578], [9.169, 3.607, 6.598], [5.308, 5.463, 5.64], [3.994, 2.063, 16.244], [9.592, 6.96, 12.317], [8.005, 7.597, 12.109], [5.32, 6.346, 14.658], [7.286, 8.563, 8.231], [1.901, 3.538, 7.88], [1.632, 0.638, 11.595], [8.329, 3.237, 15.465], [2.08, 4.358, 9.281], [9.695, 10.431, 9.781], [3.322, 9.299, 10.069], [4.008, 9.13, 7.72], [3.687, 4.669, 9.392], [6.119, 5.39, 8.072], [0.86, 5.498, 9.141], [3.179, 1.037, 11.368], [7.837, 9.142, 12.546], [3.455, 10.267, 8.716], [8.927, 4.328, 13.094], [3.712, 7.85, 10.783], [6.698, 5.622, 6.52], [3.082, 10.198, 5.558], [8.589, 0.454, 10.858], [2.336, 0.606, 7.892], [2.502, 10.233, 14.22], [7.866, 4.524, 6.173], [0.855, 1.955, 12.218], [9.377, 0.523, 6.727], [7.292, 7.122, 6.165], [1.704, 3.716, 6.278], [3.676, 7.601, 5.425], [1.979, 0.696, 6.297], [1.708, 9.924, 12.718], [4.772, 5.262, 12.265], [3.804, 6.419, 7.604], [4.608, 0.813, 9.238], [4.67, 3.68, 12.533], [5.93, 0.289, 11.456], [8.884, 2.026, 6.274], [8.414, 7.812, 9.142], [9.402, 3.874, 8.184], [4.685, 5.792, 8.796], [0.396, 0.261, 6.149], [1.858, 3.516, 10.642], [3.098, 3.379, 13.005], [2.661, 4.949, 5.715], [9.754, 5.168, 9.088], [0.123, 4.007, 5.916], [0.808, 5.122, 12.168], [7.474, 0.175, 12.038], [4.441, 7.852, 12.304], [7.685, 7.446, 10.539], [7.172, 8.71, 6.597], [9.698, 5.29, 12.055], [5.054, 2.744, 11.253], [8.358, 9.813, 6.228], [4.127, 9.036, 6.104], [3.829, 6.07, 6.022], [2.122, 2.226, 5.721], [4.401, 6.511, 13.294], [4.72, 1.198, 10.824], [5.762, 9.239, 5.931], [9.619, 8.827, 9.524], [8.712, 6.173, 15.666], [9.445, 6.999, 17.332], [4.847, 4.605, 18.624], [3.745, 9.453, 23.041], [0.244, 5.572, 24.521], [1.992, 1.617, 24.144], [3.982, 8.399, 19.262], [7.241, 4.209, 23.051], [5.28, 5.458, 20.388], [1.994, 6.869, 24.149], [8.984, 5.619, 22.569], [7.246, 8.017, 24.575], [8.981, 0.369, 22.558], [0.243, 8.015, 24.571], [6.919, 1.168, 16.484], [0.243, 4.206, 23.046], [8.758, 9.911, 18.931], [3.075, 4.319, 16.588], [7.377, 1.747, 20.206], [5.496, 8.339, 22.76], [0.896, 6.539, 16.94], [1.992, 5.618, 22.565], [3.684, 7.681, 17.352], [1.742, 8.27, 16.891], [7.241, 2.764, 24.573], [7.243, 9.455, 23.041], [8.99, 3.093, 22.757], [9.16, 5.406, 20.336], [8.992, 8.339, 22.757], [0.242, 9.454, 23.042], [7.238, 0.322, 24.515], [9.124, 1.767, 17.798], [7.244, 8.542, 19.108], [3.723, 4.352, 21.021], [8.989, 1.618, 24.143], [5.492, 3.092, 22.759], [2.302, 2.974, 15.344], [5.495, 5.621, 22.567], [3.772, 9.678, 20.888], [9.649, 0.411, 14.918], [0.339, 2.957, 18.323], [0.921, 3.597, 13.917], [3.745, 0.319, 24.514], [1.995, 3.09, 22.754], [0.244, 2.762, 24.566], [8.973, 0.56, 20.478], [5.49, 0.37, 22.555], [3.744, 8.014, 24.571], [0.256, 9.823, 20.928], [1.994, 8.339, 22.757], [5.733, 7.203, 19.434], [5.495, 6.868, 24.154], [7.21, 9.68, 20.939], [3.67, 2.885, 18.193], [5.491, 1.615, 24.144], [1.979, 8.858, 14.95], [7.181, 4.728, 20.782], [0.235, 0.322, 24.514], [5.584, 0.743, 20.307], [1.963, 4.06, 18.931], [1.89, 5.427, 20.411], [3.408, 6.785, 20.26], [5.532, 9.79, 18.902], [3.71, 1.682, 20.164], [7.24, 5.572, 24.531], [8.992, 6.87, 24.153], [3.74, 2.762, 24.573], [3.743, 4.206, 23.048], [1.99, 0.367, 22.561], [0.217, 4.277, 21.009], [3.743, 5.572, 24.523], [6.441, 4.572, 16.543], [7.594, 1.198, 13.274], [2.273, 7.223, 11.084], [0.707, 0.182, 10.348], [9.175, 4.275, 18.594], [5.613, 3.339, 13.813], [0.067, 1.769, 20.03], [2.191, 9.289, 18.672], [1.974, 1.596, 18.237], [4.083, 10.401, 14.15], [9.701, 2.211, 14.227], [0.342, 6.488, 19.771], [8.435, 6.903, 19.16], [1.909, 0.486, 20.194], [5.532, 2.069, 18.576], [4.533, 5.808, 16.725], [2.912, 6.341, 13.892], [0.561, 2.927, 16.317], [5.538, 1.33, 14.834], [10.292, 8.789, 16.973], [7.349, 2.863, 17.777], [1.398, 7.432, 12.942], [7.308, 5.076, 14.63], [7.675, 8.329, 17.153], [8.676, 10.262, 16.768]]}, "structure_after_r2SCAN": {"cell_angstrom": [10.5, 10.5, 30.0], "elements": "O O Si O O O O Si O O O Si O O O Si O Si Si O O O O O O O Si O Si Si O O O Si O O Si O Si O Si O O O O Si O O Si O Si O O O O Si O O Si O O Si Si O O Si Si O Si Si O O O Hf O Hf O Hf Hf Hf Hf Hf O O O O O Hf O O O O O O O Hf O Hf O Hf O Hf O O Hf O Hf O Hf O O O Hf O O O O Hf O O O O O Hf O Hf Hf O O O Hf O Hf O O O O Hf O Hf O O O O O O O O O O O O O Pa O O Pa O Dy O O Dy O Pa Dy Pa O Dy", "tags": "011101100111100111110100110110010101000001100110000011000111101100001101111222121222221211121211222122211122121111222122121211211211111122222121111111111111111111111111", "positions_angstrom": [[8.967, 6.445, 8.467], [1.53, 1.089, 14.605], [1.408, 3.542, 12.248], [4.782, 6.996, 9.873], [9.405, 0.626, 8.354], [7.071, 6.528, 13.006], [9.125, 4.886, 10.555], [9.169, 3.607, 6.598], [5.308, 5.463, 5.64], [3.659, 1.978, 16.141], [9.456, 6.916, 12.335], [7.877, 7.563, 12.123], [5.13, 6.248, 14.665], [7.286, 8.563, 8.231], [1.901, 3.538, 7.88], [1.537, 0.664, 11.514], [7.992, 3.064, 15.362], [2.074, 4.365, 9.276], [9.664, 10.393, 9.748], [3.326, 9.299, 10.063], [4.008, 9.13, 7.72], [3.681, 4.671, 9.386], [6.119, 5.39, 8.072], [0.86, 5.498, 9.141], [3.097, 1.03, 11.336], [7.706, 9.114, 12.567], [3.455, 10.267, 8.716], [8.763, 4.3, 13.091], [3.693, 7.839, 10.76], [6.698, 5.622, 6.52], [3.082, 10.198, 5.558], [8.508, 0.342, 10.794], [2.336, 0.606, 7.892], [2.202, 10.214, 14.12], [7.866, 4.524, 6.173], [0.721, 1.956, 12.111], [9.377, 0.523, 6.727], [7.292, 7.122, 6.165], [1.704, 3.716, 6.278], [3.676, 7.601, 5.425], [1.979, 0.696, 6.297], [1.531, 9.916, 12.588], [4.641, 5.235, 12.261], [3.804, 6.419, 7.604], [4.608, 0.813, 9.238], [4.511, 3.66, 12.52], [5.84, 0.288, 11.5], [8.884, 2.026, 6.274], [8.414, 7.812, 9.142], [9.402, 3.874, 8.184], [4.685, 5.792, 8.796], [0.396, 0.261, 6.149], [1.825, 3.519, 10.624], [2.939, 3.367, 13.007], [2.661, 4.949, 5.715], [9.754, 5.168, 9.088], [0.123, 4.007, 5.916], [0.68, 5.112, 12.116], [7.411, 0.138, 11.997], [4.372, 7.829, 12.3], [7.653, 7.466, 10.531], [7.172, 8.71, 6.597], [9.56, 5.248, 12.061], [4.941, 2.742, 11.248], [8.358, 9.813, 6.228], [4.127, 9.036, 6.104], [3.829, 6.07, 6.022], [2.122, 2.226, 5.721], [4.253, 6.489, 13.281], [4.648, 1.192, 10.823], [5.762, 9.239, 5.931], [9.647, 8.789, 9.497], [8.444, 5.925, 15.782], [9.243, 6.836, 17.424], [4.475, 4.343, 18.555], [3.204, 9.334, 22.876], [-0.298, 5.453, 24.356], [1.451, 1.497, 23.979], [3.515, 8.245, 19.082], [6.699, 4.09, 22.886], [4.748, 5.33, 20.252], [1.452, 6.75, 23.984], [8.442, 5.5, 22.404], [6.704, 7.898, 24.41], [8.44, 0.249, 22.392], [-0.298, 7.895, 24.406], [6.548, 0.945, 16.385], [-0.299, 4.087, 22.881], [8.229, 9.766, 18.769], [2.802, 4.274, 16.522], [6.937, 1.617, 19.986], [4.954, 8.219, 22.595], [0.585, 6.452, 16.633], [1.451, 5.499, 22.4], [3.274, 7.575, 17.174], [1.39, 8.178, 16.676], [6.699, 2.645, 24.408], [6.701, 9.336, 22.876], [8.448, 2.973, 22.592], [8.563, 5.186, 20.191], [8.451, 8.22, 22.592], [-0.3, 9.335, 22.877], [6.696, 0.203, 24.35], [8.753, 1.558, 17.629], [6.757, 8.371, 18.912], [3.171, 4.233, 20.842], [8.447, 1.499, 23.978], [4.95, 2.973, 22.594], [2.05, 2.994, 15.238], [4.953, 5.502, 22.402], [3.254, 9.53, 20.718], [9.476, 0.298, 14.912], [-0.097, 2.747, 18.167], [0.71, 3.564, 13.822], [3.203, 0.2, 24.349], [1.453, 2.97, 22.589], [-0.298, 2.643, 24.401], [8.511, 0.397, 20.315], [4.949, 0.25, 22.39], [3.202, 7.894, 24.406], [-0.262, 9.662, 20.756], [1.452, 8.22, 22.592], [5.218, 6.95, 19.065], [4.953, 6.749, 23.988], [6.687, 9.561, 20.77], [3.262, 2.702, 18.117], [4.949, 1.496, 23.979], [1.608, 8.842, 14.787], [6.646, 4.559, 20.656], [-0.307, 0.202, 24.349], [5.12, 0.578, 20.144], [1.509, 3.879, 18.777], [1.378, 5.271, 20.201], [2.906, 6.635, 20.082], [5.045, 9.609, 18.747], [3.247, 1.523, 20.01], [6.698, 5.453, 24.366], [8.45, 6.75, 23.988], [3.198, 2.642, 24.408], [3.202, 4.086, 22.883], [1.449, 0.247, 22.396], [-0.29, 4.215, 20.846], [3.201, 5.452, 24.358], [6.169, 4.408, 16.516], [7.625, 1.213, 13.163], [2.254, 7.185, 10.989], [0.673, 0.198, 10.245], [8.641, 3.996, 18.505], [5.425, 3.277, 13.807], [-0.367, 1.597, 19.907], [1.765, 9.16, 18.525], [1.518, 1.425, 18.098], [3.787, 10.309, 14.107], [9.518, 2.117, 14.25], [-0.179, 6.191, 19.248], [7.961, 6.809, 19.222], [1.444, 0.282, 20.034], [5.09, 1.819, 18.412], [4.326, 5.718, 16.757], [2.74, 6.354, 13.81], [0.243, 2.854, 16.163], [5.198, 1.254, 14.776], [9.958, 8.657, 17.048], [6.942, 2.636, 17.679], [1.254, 7.417, 12.789], [7.092, 4.97, 14.62], [7.308, 8.102, 17.032], [8.31, 10.037, 16.602]]}, "notes_on_the_results": {"known_limit": "Where our DFT code holds a lanthanide's 4f shell in the core, it uses pslibrary's PAW files with an added f projector. That projector was set by agreement with VASP, so a repeat in VASP isn't wholly independent. "}, "run_times": ["melt and quench of 2 cells with the learned potential PET-MAD, 64 runs (168 atoms): 2,068 to 5,717 s each on 4 vCPUs (AMD EPYC, Intel Xeon).", "r²SCAN relaxation in our DFT code, 128 runs (168 atoms): 324 to 1,745 s each on 16 vCPUs (AMD EPYC, Intel Xeon).", "HSE06 single point in our DFT code, 4 runs (168 atoms): 558 to 1,203 s each on 16 vCPUs (AMD EPYC, Intel Xeon)."]}